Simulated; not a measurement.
{"material": "amorphous SiO₂/largely crystalline HfO₂ with an oxide layer of 75% Ca and 25% In", "family": "dipole layers between amorphous silica and largely crystalline hafnia", "design": {"dopant": "In", "codopant": "Ca", "share": 75}, "added_cations_1e14_per_cm2": {"Ca": 5.44, "In": 1.81}, "method": "Learned potentials made this structure. NEP89 quenched the two films, and PET-MAD relaxed them, and then, with every mass set to 25 u, melted the middle of the stack at 5000 K, held it at 3200 K for 4.5 ps, cooled it to 1400 K in 9 ps and then to 100 K, and relaxed it. r²SCAN at 500 eV (PAW, Γ point, dipole correction) then relaxed it for up to 12 steps, towards 0.12 eV/Å. Atoms tagged 0 stayed where the potentials put them, and those tagged 2 moved as one body. The undoped stacks' and crystalline oxides' values were calculated beforehand in the DFT code, with the same PAW files. A threshold shift is the vacuum step of a blank, which is the same stack with a layer of HfO₂, less this stack's.", "check_against_measurements": "This method missed its check: for six elements, differences between mean shifts were 0.32 V off, where 0.25 was allowed and predicting no change gives 0.44. That supports a large change's direction, and not its size. The other quantities are unchecked. No measured shift was compared for Ca. No measured shift was compared for In.", "limits": "There is no silicon channel, gate metal or fixed charge, and the layer was put at the interface by hand. The potentials have no explicit long-range electrostatics. PET-MAD's energies favour large dipoles more than r²SCAN's do, so it probably exaggerates differences between layers. The slab's free faces can set its gap. The melt's height is fixed by an assumed volume for each oxide, which the added thickness mostly repeats.", "note": "This is one small glass. Its step scatters from glass to glass by 0.6 to 1.2 V, depending on the layer, so only the mean of many is a prediction. A state's shares are as the DFT code divides it among the atoms, and another division would give other shares.", "zero_of_the_shifts": "The blank only adds HfO₂ to HfO₂, which should shift nothing, yet its vacuum step lies 0.26 ± 0.05 V from that of the stack with no layer, for an unknown cause. So the zero of these shifts is unsure by about that much, and those from the blank were mostly more negative than the measured ones.", "threshold_shift_of_all_cells_V": {"mean": -0.703, "standard_error": 0.071, "cells": 127, "mean_from_the_stack_with_no_layer": -0.442}, "r2SCAN": {"vacuum_step_hafnia_less_silica_eV": -2.085, "slab_gap_eV": 2.994, "highest_filled_state_shares": {"O": 0.94, "Si": 0.04, "Hf": 0.0, "Ca": 0.02, "In": 0.0}, "lowest_empty_state_shares": {"O": 0.55, "Si": 0.03, "Hf": 0.16, "Ca": 0.02, "In": 0.24}, "threshold_shift_V": 0.308, "largest_force_left_eV_per_angstrom": 0.097, "dopants": {"Ca": {"effective_coordination_number": 4.55, "oxygen_bond_angstrom": 2.316, "share_of_its_oxygens_on_Si": 0.79, "share_of_its_oxygens_on_Hf": 0.37}, "In": {"effective_coordination_number": 4.33, "oxygen_bond_angstrom": 2.095, "share_of_its_oxygens_on_Si": 0.56, "share_of_its_oxygens_on_Hf": 0.56}}, "Si_O_Si_bridges": 39, "oxygens_on_one_Si": 18, "O_O_bonds": 0}, "structure_from_the_learned_potentials": {"cell_angstrom": [10.5, 10.5, 29.0], "elements": "O O Si O Si Si Si O O O O Si O O O O O O O Si O Si O Si O Si Si O O Si O Si O O O O O Si O O Si O Si Si O O Si O O O O Si Si O O O Si O Si O O O O O O O O Si O Si Si O O O O O Hf O O Hf Hf Hf O O Hf O O O O O Hf O O Hf Hf Hf Hf O O O O O Hf O Hf O O O Hf O O O O O O O Hf Hf Hf Hf Hf O Hf Hf O O O O O O Hf O O Hf O O O Hf O O Hf O O O Ca O Ca Ca Ca O O Ca O O O Ca In In O O O", "tags": "10101110010010010110101010010010010000111011101000000100111001110110001011212111111121122221121212111121122121122222111111212111111121111221111111111111111111111", "positions_angstrom": [[3.899, 1.432, 9.963], [4.858, 1.587, 7.584], [5.859, 5.094, 9.872], [4.294, 5.002, 6.662], [1.247, 3.296, 14.599], [4.994, 9.631, 14.727], [9.97, 10.336, 12.85], [9.667, 4.363, 6.066], [8.791, 8.791, 8.21], [0.995, 0.198, 13.124], [9.619, 6.216, 7.73], [8.195, 3.984, 6.687], [5.65, 3.451, 9.792], [8.882, 0.385, 5.115], [7.023, 5.058, 6.331], [9.863, 4.63, 10.81], [2.601, 3.229, 5.851], [2.2, 7.734, 15.404], [8.292, 2.76, 10.656], [2.325, 1.642, 5.951], [9.832, 8.908, 12.125], [7.65, 1.052, 5.961], [4.91, 9.699, 13.151], [9.894, 7.629, 8.466], [3.453, 6.85, 13.024], [5.708, 5.776, 6.919], [1.197, 8.036, 6.19], [0.302, 6.482, 12.379], [0.794, 8.129, 7.788], [0.125, 5.529, 6.636], [7.475, 7.649, 13.36], [8.999, 10.402, 8.216], [2.305, 1.253, 7.554], [7.47, 8.093, 17.468], [0.942, 1.291, 5.209], [7.701, 0.554, 7.513], [5.988, 5.991, 8.507], [3.509, 1.893, 8.461], [6.502, 0.993, 10.676], [6.02, 5.53, 13.268], [5.272, 2.118, 10.681], [0.524, 9.231, 5.338], [7.381, 6.064, 13.824], [3.436, 7.014, 14.581], [4.735, 5.742, 10.81], [8.339, 3.732, 8.284], [10.037, 5.051, 12.41], [3.242, 3.494, 8.471], [4.696, 9.592, 7.027], [5.389, 7.23, 6.257], [7.774, 2.646, 5.908], [4.857, 0.524, 6.326], [4.173, 8.086, 6.935], [7.418, 5.23, 10.383], [3.883, 7.493, 8.429], [3.593, 0.827, 5.342], [8.531, 4.15, 9.927], [4.749, 6.58, 17.613], [0.318, 7.826, 11.41], [1.544, 5.079, 7.296], [6.196, 0.616, 5.428], [1.775, 8.268, 11.042], [4.772, 2.449, 12.145], [10.041, 7.355, 10.031], [0.556, 6.672, 5.57], [9.025, 0.397, 9.737], [2.661, 2.838, 14.005], [10.387, 0.167, 5.695], [2.803, 8.039, 6.074], [2.924, 4.26, 7.066], [8.115, 1.202, 10.811], [10.269, 0.291, 7.306], [5.041, 2.753, 20.604], [8.509, 1.028, 21.075], [6.088, 4.509, 22.061], [4.611, 8.071, 15.23], [1.814, 6.255, 23.038], [5.021, 6.264, 20.634], [2.713, 2.649, 17.428], [1.459, 6.26, 19.448], [6.668, 6.088, 17.368], [3.629, 0.819, 17.33], [3.085, 0.911, 19.315], [8.477, 8.007, 21.011], [9.499, 1.006, 22.816], [7.642, 2.739, 19.355], [9.966, 6.245, 18.386], [6.087, 1.008, 22.068], [8.285, 2.756, 23.162], [3.143, 8.007, 22.999], [6.976, 6.261, 21.443], [3.768, 5.575, 15.264], [0.342, 2.053, 15.196], [1.814, 9.752, 23.041], [4.065, 8.009, 21.157], [6.977, 2.758, 21.443], [1.63, 2.77, 19.257], [8.283, 6.251, 23.158], [7.492, 6.22, 19.343], [2.56, 2.764, 21.149], [8.679, 5.217, 13.295], [9.953, 9.77, 18.549], [9.501, 4.507, 22.803], [5.533, 1.331, 17.659], [6.848, 2.845, 17.234], [3.139, 1.004, 22.989], [0.062, 2.749, 22.1], [4.721, 9.465, 17.7], [6.977, 9.758, 21.446], [8.481, 4.514, 21.064], [2.572, 6.255, 21.194], [8.282, 9.752, 23.169], [0.061, 6.254, 22.102], [0.061, 9.752, 22.111], [6.086, 8.008, 22.07], [0.774, 4.502, 23.876], [4.069, 4.504, 21.117], [4.081, 1.004, 21.164], [6.626, 10.008, 17.593], [9.123, 4.45, 19.109], [3.343, 4.661, 17.032], [8.038, 4.51, 17.4], [9.499, 8.007, 22.812], [9.025, 7.996, 19.003], [3.141, 4.508, 22.988], [0.48, 7.983, 19.886], [2.101, 9.814, 17.431], [2.542, 9.739, 21.2], [10.128, 2.77, 18.389], [3.074, 4.528, 19.2], [3.4, 7.986, 17.276], [5.027, 9.751, 20.644], [0.774, 1.007, 23.885], [9.161, 1.083, 19.107], [0.592, 4.48, 19.878], [9.282, 10.246, 14.385], [8.149, 0.975, 17.242], [1.813, 2.754, 23.036], [0.772, 8.001, 23.883], [7.5, 9.894, 19.425], [1.439, 9.741, 19.399], [2.096, 6.293, 17.546], [7.22, 2.693, 15.326], [0.617, 1.056, 19.87], [3.207, 0.927, 12.9], [6.476, 9.839, 15.469], [0.294, 6.26, 16.052], [2.777, 6.669, 9.955], [0.944, 9.756, 15.373], [5.391, 4.207, 17.17], [3.864, 0.169, 15.352], [4.163, 4.445, 13.05], [7.45, 6.265, 15.48], [1.476, 4.359, 15.831], [2.97, 8.041, 19.298], [5.41, 7.584, 12.174], [8.87, 1.648, 15.14], [8.175, 8.492, 15.112], [0.416, 4.03, 13.331], [9.929, 8.23, 16.052], [8.85, 0.861, 12.222]]}, "structure_after_r2SCAN": {"cell_angstrom": [10.5, 10.5, 29.0], "elements": "O O Si O Si Si Si O O O O Si O O O O O O O Si O Si O Si O Si Si O O Si O Si O O O O O Si O O Si O Si Si O O Si O O O O Si Si O O O Si O Si O O O O O O O O Si O Si Si O O O O O Hf O O Hf Hf Hf O O Hf O O O O O Hf O O Hf Hf Hf Hf O O O O O Hf O Hf O O O Hf O O O O O O O Hf Hf Hf Hf Hf O Hf Hf O O O O O O Hf O O Hf O O O Hf O O Hf O O O Ca O Ca Ca Ca O O Ca O O O Ca In In O O O", "tags": "10101110010010010110101010010010010000111011101000000100111001110110001011212111111121122221121212111121122121122222111111212111111121111221111111111111111111111", "positions_angstrom": [[3.883, 1.407, 9.958], [4.858, 1.587, 7.584], [5.837, 5.05, 9.834], [4.294, 5.002, 6.662], [1.198, 3.233, 14.404], [4.914, 9.571, 14.497], [9.878, 10.316, 12.778], [9.667, 4.363, 6.066], [8.791, 8.791, 8.21], [0.905, 0.16, 13.025], [9.619, 6.216, 7.73], [8.195, 3.984, 6.687], [5.656, 3.407, 9.745], [8.882, 0.385, 5.115], [7.023, 5.058, 6.331], [9.866, 4.677, 10.705], [2.601, 3.229, 5.851], [2.104, 7.684, 15.14], [8.3, 2.79, 10.673], [2.325, 1.642, 5.951], [9.682, 8.904, 12.045], [7.65, 1.052, 5.961], [4.864, 9.62, 12.92], [9.894, 7.629, 8.466], [3.42, 6.809, 12.768], [5.708, 5.776, 6.919], [1.197, 8.036, 6.19], [0.259, 6.52, 12.356], [0.794, 8.129, 7.788], [0.125, 5.529, 6.636], [7.482, 7.546, 13.211], [8.999, 10.402, 8.216], [2.305, 1.253, 7.554], [7.346, 8.059, 17.239], [0.942, 1.291, 5.209], [7.701, 0.554, 7.513], [5.988, 5.991, 8.507], [3.509, 1.893, 8.461], [6.512, 0.979, 10.587], [6.02, 5.431, 13.12], [5.278, 2.083, 10.644], [0.524, 9.231, 5.338], [7.371, 5.968, 13.688], [3.346, 6.976, 14.326], [4.686, 5.664, 10.747], [8.339, 3.732, 8.284], [10.047, 5.058, 12.301], [3.242, 3.494, 8.471], [4.696, 9.592, 7.027], [5.389, 7.23, 6.257], [7.774, 2.646, 5.908], [4.857, 0.524, 6.326], [4.173, 8.086, 6.935], [7.384, 5.215, 10.377], [3.883, 7.493, 8.429], [3.593, 0.827, 5.342], [8.514, 4.162, 9.897], [4.625, 6.533, 17.383], [0.254, 7.87, 11.391], [1.544, 5.079, 7.296], [6.196, 0.616, 5.428], [1.686, 8.409, 11.081], [4.8, 2.378, 12.118], [10.04, 7.334, 10.018], [0.556, 6.672, 5.57], [9.054, 0.425, 9.732], [2.62, 2.719, 13.884], [10.387, 0.167, 5.695], [2.803, 8.039, 6.074], [2.924, 4.26, 7.066], [8.105, 1.23, 10.769], [10.269, 0.291, 7.306], [4.917, 2.718, 20.357], [8.38, 0.982, 20.838], [5.96, 4.471, 21.818], [4.523, 8.014, 14.993], [1.685, 6.218, 22.795], [4.899, 6.225, 20.39], [2.611, 2.601, 17.21], [1.341, 6.212, 19.206], [6.545, 6.026, 17.171], [3.512, 0.771, 17.083], [2.962, 0.857, 19.072], [8.359, 7.97, 20.764], [9.37, 0.969, 22.572], [7.522, 2.69, 19.134], [9.856, 6.18, 18.177], [5.958, 0.971, 21.825], [8.156, 2.719, 22.919], [3.015, 7.969, 22.756], [6.848, 6.223, 21.2], [3.667, 5.544, 15.026], [0.182, 2.083, 14.974], [1.685, 9.715, 22.798], [3.939, 7.972, 20.918], [6.848, 2.72, 21.2], [1.513, 2.721, 19.02], [8.154, 6.213, 22.915], [7.371, 6.182, 19.114], [2.442, 2.723, 20.91], [8.713, 5.135, 13.243], [9.846, 9.738, 18.322], [9.372, 4.469, 22.56], [5.403, 1.29, 17.433], [6.718, 2.806, 17.01], [3.011, 0.967, 22.746], [-0.066, 2.711, 21.856], [4.597, 9.422, 17.472], [6.848, 9.721, 21.203], [8.351, 4.478, 20.828], [2.449, 6.218, 20.959], [8.154, 9.715, 22.926], [-0.067, 6.216, 21.859], [-0.068, 9.715, 21.868], [5.958, 7.971, 21.827], [0.645, 4.464, 23.632], [3.942, 4.468, 20.88], [3.955, 0.967, 20.924], [6.492, 9.977, 17.374], [9.015, 4.397, 18.886], [3.229, 4.626, 16.798], [7.921, 4.447, 17.191], [9.37, 7.969, 22.568], [8.929, 7.956, 18.747], [3.013, 4.471, 22.744], [0.361, 7.941, 19.65], [1.988, 9.763, 17.201], [2.424, 9.696, 20.964], [10.02, 2.726, 18.161], [2.948, 4.502, 18.963], [3.287, 7.935, 17.035], [4.903, 9.714, 20.399], [0.645, 0.969, 23.642], [9.042, 1.04, 18.876], [0.481, 4.428, 19.666], [9.198, 10.189, 14.309], [8.025, 0.943, 17.016], [1.684, 2.716, 22.793], [0.644, 7.963, 23.64], [7.384, 9.859, 19.191], [1.325, 9.702, 19.166], [1.967, 6.258, 17.299], [7.052, 2.648, 15.102], [0.497, 1.015, 19.651], [3.129, 0.837, 12.697], [6.378, 9.788, 15.257], [0.173, 6.175, 15.802], [2.797, 6.807, 10.064], [0.834, 9.661, 15.212], [5.277, 4.178, 16.942], [3.772, 0.092, 15.114], [4.138, 4.367, 12.924], [7.393, 6.196, 15.329], [1.418, 4.312, 15.622], [2.85, 7.992, 19.058], [5.48, 7.502, 12.025], [8.725, 1.634, 14.903], [8.091, 8.431, 14.982], [0.495, 4.014, 13.099], [9.833, 8.145, 15.956], [8.768, 0.887, 12.218]]}, "run_times": ["melt and quench of 2 cells with the learned potential PET-MAD, 64 runs (161 atoms): 2,178 to 7,550 s each on 4 vCPUs (AMD EPYC, Intel Xeon).", "r²SCAN relaxation, 127 runs (161 atoms): 115 to 838 s each on 16 vCPUs (AMD EPYC, Intel Xeon).", "HSE06 single point, 4 runs (161 atoms): 594 to 730 s each on 16 vCPUs (AMD EPYC)."]}